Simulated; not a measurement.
{"formula": "Ir2GaAl3", "space_group": "Pmc2_1", "property": "optical response and colour of a metal", "method": {"name": "r²SCAN", "program": "dft", "known_error": "In our tests on 21 metals, its reflectance near 633 nm missed the measured one by 4 percentage points in the median, but by 19 to 28 in copper, TiN and AuAl₂, and in an earlier test by 38 in VN."}, "notes": ["The spectrum is that of independent particles, without local fields or spin–orbit coupling. The free electrons' damping isn't calculated, but taken as 0.1 eV. The transitions between bands are smeared by 0.1 eV, and their lifetimes, which would smooth peaks and dips, are left out.", "A reflectance is a flat surface's at normal incidence, and the colour is that of its mirror reflection in daylight. They and ε are means over polarisations. The film is free-standing and has that mean ε, and the sunlight is AM1.5G. The sphere is far smaller than the wavelength, and a value for a range is a mean over photon energy. The dip is the lowest clear local minimum from 390 to 750 nm, and its place is only rough.", "The lowest plasmon is taken as the first energy at which ε₁ rises through zero with an ε₂ under 2, or under 5 if that zero is sharp. The strongest peak of energy loss can lie far higher. Over 8 eV ε₁ often grazes zero, so the plasmon can be many eV wide, and another zero could have counted. Its energy hasn't been tested against measurement."], "structure": {"cell": {"a": 3.866, "b": 8.104, "c": 5.672}, "sites": [["Ir", "2a", 0, 0.084, 0], ["Ir", "2b", 0.5, 0.4108, 0.4921], ["Ga", "2a", 0, 0.3977, 0.8081], ["Al", "2a", 0, 0.2206, 0.3997], ["Al", "2b", 0.5, 0.0971, 0.6856], ["Al", "2b", 0.5, 0.2811, 0.0922]], "relaxed_in": "r²SCAN", "starting_structure": "a calculated one from the Alexandria database"}, "values": {"unscreened_plasma_energy_of_free_electrons_eV": 4.68, "least_unscreened_plasma_energy_over_polarisations_eV": 3.27, "polarisation_of_plasmon_and_onset": "along a", "lowest_plasmon_eV": 19.57, "interband_onset_eV": null, "reflectance_percent": {"450 nm": 41, "550 nm": 43, "633 nm": 44, "650 nm": 43}, "permittivity_at_633_nm": {"ε1": 8.9, "ε2": 11}, "dip_in_reflectance": {"wavelength_nm": 470, "reflectance_percent": 41}, "interband_ε2": {"0.5 eV": 16, "0.75 eV": 11, "1 eV": 11, "1.25 eV": 11, "1.5 eV": 9.4, "2 eV": 11, "3 eV": 15, "5 eV": 13}, "colour_CIELAB": {"L*": 72, "a*": 1, "b*": 2, "C*": 3}, "sunlight_absorbed_by_an_opaque_piece_percent": 52, "daylight_through_a_10_nm_film_percent": 35, "width_of_hyperbolic_range_eV": 0.12, "absorption_of_a_small_sphere_in_water_um2_per_um3": {"400 to 700 nm": 11, "700 to 1350 nm": 5.8}, "mean_interband_ε2_from_800_to_2500_nm": 11}, "ground_state": {"method": "r²SCAN", "program": "dft", "energy_above_hull_meV_per_atom": 42, "magnetic_order": "none"}, "notes_on_the_results": {"notes": ["The free electrons' plasma energy is 4.68 eV (6.7 along a, 3.3 along b and 3.3 along c). The plasmon is given for light polarised along a, where the crystal conducts best. That polarisation's ε₁ first rises through zero at 2.39 eV, but with an ε₂ of 8.9 that is too damped to count as a plasmon. The lowest zero that is sharp, or has little loss, is the plasmon at 19.57 eV.", "Up to 8 eV, the mean ε₂ of the transitions between bands has a local peak of 16 at 3.2 eV. For light polarised along a, the ε₂ of the transitions between bands is already over 1 at 0.3 eV, the lowest energy that is looked at, so no onset is given. A clear window, in which it stays under 1 just above the plasmon, is looked for only where the plasmon lies under 5 eV.", "At 633 nm, by axis, ε is −2.8 + 12i along a, 14 + 4.9i along b and 15 + 15i along c. Depending on the polarisation, it reflects 51% along a, 35% along b and 45% along c, a contrast of 15 points by the unrounded values.", "The absorption of a small sphere of it in water has no strong, clear peak between 0.5 and 5 eV, but rises to 35 μm² per μm³ by 5 eV. The sphere's plasmon needs ε₁ near −3.5 and a small ε₂.", "From 1.11 eV to 1.23 eV the crystal is hyperbolic: ε₁ is negative for one polarisation and positive for another, and in both larger in size than ε₂. The loss matters least at 1.18 eV, where ε is −18 + 15i along a, 6.8 + 11i along b and 11 + 8.7i along c. Its lower end is set by the positive ε₁, and just beyond it ε is 9.3 + 9.4i along c. Its upper end is set by the negative ε₁, and just beyond it ε is −15 + 15i along a."]}, "run_times": {"this_property": ["r²SCAN single point with independent-particle optics (12 atoms, 336 k-points, 168-point k-mesh for the optics, 133 bands, k·p interpolation between the k-points): 2.3 min on 4 vCPUs (AMD EPYC)."]}}